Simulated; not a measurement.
{"formula": "SrGe2F11", "space_group": "Ima2", "property": "band gap", "method": {"name": "HSE06, without phonons or spin–orbit coupling", "program": "dft", "known_error": "We have no test on such magnets, and in our tests on 44 magnetic insulators of 3d metals HSE06 missed the measured gap by 0.7 eV on average."}, "notes": ["HSE06's band edges were sought on its k-mesh, at points where the ground state's bands lie at or near their edges, and where its own levels pointed to a narrower gap. So a place that symmetry doesn't fix is usually taken from those bands, and is only rough.", "Coordinates of k are in the reciprocal axes of the conventional cell.", "The remaining notes are on the crystal's structure and ground state.", "r²SCAN can choose the wrong magnetic order, or give one to a crystal that really has none."], "caution": "The crystal's structure or ground state is in some doubt; see the notes after the results.", "values": {"band_gap_eV": 2.74, "gap_type": "indirect", "valence_top_at": "zone-boundary point k = (1, 0, 0)", "conduction_bottom_at": "zone-boundary point k = (0, 0.5, 0.5)", "least_direct_gap_eV": 2.79, "least_direct_gap_at": "near k = (0, 0.01, 0.61)", "sizes_of_the_largest_moments_within_atomic_spheres_μB": {"F": 0.47}}, "structure": {"cell": {"a": 10.688, "b": 9.776, "c": 8.714}, "sites": [["Sr", "4a", 0, 0, 0], ["Ge", "4b", 0.25, 0.2533, 0.2462], ["Ge", "4b", 0.25, 0.7654, 0.2873], ["F", "4b", 0.25, 0.1078, 0.3843], ["F", "4b", 0.25, 0.1014, 0.6071], ["F", "4b", 0.25, 0.6617, 0.9667], ["F", "8c", 0.1325, 0.1561, 0.8459], ["F", "8c", 0.1328, 0.1617, 0.1462], ["F", "8c", 0.1355, 0.6372, 0.3165], ["F", "8c", 0.1362, 0.6408, 0.6836]], "relaxed_in": "r²SCAN", "starting_structure": "a calculated one from the Alexandria database"}, "ground_state": {"method": "r²SCAN", "program": "dft", "energy_above_hull_meV_per_atom": 67, "band_gap_eV": 1.03, "magnetic_order": "antiferromagnetic"}, "notes_on_the_results": {"notes": ["The remaining notes are on the crystal's structure and ground state.", "The crystal's relaxation moved far from the starting structure."]}, "run_times": {"this_property": ["HSE06 single point with band energies (28 atoms, 16 k-points, bands at 4 k-points, spin-polarised): 85 s on 16 vCPUs (AMD EPYC)."]}}